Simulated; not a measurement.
{"title": "B₂H₆(g) → BH₃* + BH₃(g), at two neighbouring atoms of a step's edge (bare Si and bare Si) on otherwise H-covered Si(001)-2×1 with unrebonded SB steps", "sort": "dissociative adsorption", "process": "epitaxy on Si from the vapour, or its doping, pretreatment or contamination", "equation": "B₂H₆(g) → BH₃* + BH₃(g)", "surface": "H-covered Si(001)-2×1 with unrebonded SB steps: a strip of the top layer, three dimers long, that repeats every eight surface spacings. The steps cross its dimer rows, and each atom of their edges keeps a dangling bond. Each dangling bond bears H, except at the reacting site. The site is two neighbouring atoms of a step's edge (Si and Si), which are bare. What it costs to uncover a site isn't counted. In the equation, * marks a group on the surface.", "molecules": ["diborane"], "series": [{"series": "dissociative adsorption, as the face changes (reaction: B₂H₆(g) → BH₃* + BH₃(g); crystal: Si; cover of the other sites: H)", "what_changes": "the face", "here": "(001)-2×1 with unrebonded SB steps, at two neighbouring atoms of a step's edge (bare Si and bare Si)"}, {"series": "dissociative adsorption, as the reaction changes (crystal: Si; face: (001)-2×1 with unrebonded SB steps; cover of the other sites: H; at two neighbouring atoms of a step's edge (bare Si and bare Si))", "what_changes": "the reaction", "here": "B₂H₆(g) → BH₃* + BH₃(g)"}], "method": {"slab": "The slab has 7 atomic layers, and was built at the bulk's r²SCAN+rVV10 lattice constants. Its lowest two layers are held, as is the underside's ending of H. The top's reconstruction and cover were chosen, and weren't tested against others. For this record DFT relaxed all but the 128 held atoms of the slab's 302 (Si₂₀₄H₉₈), in a periodic cell of 15.37 by 30.75 Å at 90° (4.73 nm²) that is 27.5 Å high.", "dft": "Plane-wave PAW DFT in our DFT code, with a cutoff of 510 eV (around which the plane waves fade out), the single k-point (0.25, 0.25), Gaussian smearing of 0.02 eV and a dipole correction. Each gas is one molecule in a box, at the same cutoff. Structures were converged on r²SCAN+rVV10's own forces, to 0.03 eV/Å unless a doubt says otherwise, by our optimiser, in which a learned potential only chooses the next point. Each energy is then a single point with a search for lower electronic states, magnetic ones included. The values in HSE06-D3(BJ), rev-vdW-DF2 and RPBE are such single points on r²SCAN+rVV10's structures, and not those methods' own minima or saddles. RPBE has no dispersion term, so can put a state that dispersion binds, as it does a large adsorbed molecule, far too high.", "search": "Paths were searched with the potential PET-MAD (PET-MAD-S 1.6, learned from r²SCAN without spin), with D3(BJ) added. From 2 choices of reacting atoms it relaxed 111 poses with the bonds half made, tried to climb from 22 of them to saddles, and drove the bonds from 10 other starts, and found 22 paths, repeats included. DFT puts this surface lowest with parallel spins on its two bare atoms, but the potential knows no spin and searched on the closed shell's structure, so a radical's route could have been missed. 3 of the lowest paths were then tried in DFT. The record gives one that runs downhill from the gas if there is one, and otherwise the lowest, preferring those without side reactions. A lower path, or another reaction altogether, may exist. Any barrier between the gas and the path's start wasn't searched for in DFT.", "zero_point_terms": "They are harmonic, from the vibrations of 13 atoms at and around the reacting bonds, with all the others held. Each is for r²SCAN+rVV10's own states, and needn't suit a method whose value is between others.", "warnings": "The optimiser's points go through the program's interface for dynamics, which can warn of a trajectory's energy whenever the search jumps to an unrelated structure. A real change of electronic state at a given structure shows against its single point, and is then listed as a doubt."}, "known_errors": ["This sort of step missed our check against measurements. Against 3 measured activation energies of hydrides' and HCl's sticking on Si(001) and Ge(001), with zero-point terms added and the lowest of our mechanisms for each, r²SCAN+rVV10 was off by 0.33 eV on average (98% of their mean size), and too low in each. On the same structures the error was 0.26 eV (77%) in HSE06-D3(BJ), 0.21 eV (62%) in rev-vdW-DF2, 0.19 eV (57%) in RPBE. An apparent activation energy of sticking is only a rough measure of the saddle's energy from the gas.", "In 94 random steps of this kind, a second search with two to four times the tries found a path more than 0.1 eV lower, or one with no barrier, in 6, where barriers averaged 1.0 eV. Six slower ones hadn't ended, and neither search can find a mechanism that wasn't among its routes.", "On our structures, mostly of non-metals, VASP's single points repeated 133 of r²SCAN+rVV10's barriers to 0.008 eV on average (1% of their mean size), and 159 reaction energies to 0.012 eV (1%). A finer k-mesh moved such values by under 0.01 eV on average (under 1%), and by 0.17 eV at most.", "Energies are electronic ones, extrapolated to no smearing, with no zero-point, thermal or entropy terms and no spin–orbit coupling. They hold for this slab and coverage, and the slab's size wasn't varied for this case."], "doubts": ["Some of these results are doubtful; see the notes after them."], "reacting_bonds": {"site_and_mechanism": "one BH₃ stays on a surface Si atom", "bonds_to_form": ["B303–Si28"], "bonds_to_break": ["B303–B304", "B303–H305", "B304–H306"], "bonds_free_to_break_or_stay": ["B303–H307"]}, "outcome": "No saddle was found. The atoms were dragged into the product's bonding, and fell out of it when they were let go. So as far as it was followed, the step needs only the rise to the products apart. The rest of the way to the gas wasn't calculated.", "values": [{"quantity": "rise with no saddle", "definition": "The energy of the products apart less that of the adsorbed complex. r²SCAN+rVV10 found no saddle on the way. The other methods didn't test for one.", "eV": {"r²SCAN+rVV10": 1.29, "HSE06-D3(BJ)": 1.33, "rev-vdW-DF2": 1.04, "RPBE": 0.96}, "agreement": "The slab's 3 methods with dispersion span 0.29 eV, or 22% of r²SCAN+rVV10's value.", "zero_point_term_to_add_eV": {"r²SCAN+rVV10": -0.21}}, {"quantity": "largest rise", "definition": "Each method's own largest rise from one state to a later one, between the reactants and the products, among the states that it calculated. In r²SCAN+rVV10 it's from the adsorbed complex to the products apart.", "eV": {"r²SCAN+rVV10": 1.29, "HSE06-D3(BJ)": 1.33, "rev-vdW-DF2": 1.04, "RPBE": 1.12}, "agreement": "The slab's 3 methods with dispersion span 0.29 eV, or 22% of r²SCAN+rVV10's value.", "zero_point_term_to_add_eV": {"r²SCAN+rVV10": -0.21}}, {"quantity": "adsorption energy", "definition": "The energy of the adsorbed complex less that of the reactants apart. It's negative where the gas binds, before it reacts. Only places near the reacting sites were searched.", "eV": {"r²SCAN+rVV10": -0.22, "HSE06-D3(BJ)": -0.29, "rev-vdW-DF2": -0.23, "RPBE": 0.16}, "agreement": "The slab's 3 methods with dispersion agree on the sign, and span 0.07 eV, or 32% of r²SCAN+rVV10's value. RPBE, without dispersion, has the opposite sign to r²SCAN+rVV10.", "zero_point_term_to_add_eV": {"r²SCAN+rVV10": 0.03}}, {"quantity": "reaction energy", "definition": "The energy of the products apart less that of the reactants apart. It's negative where the step releases energy. The surface after was relaxed from this path's end, and may not be in its lowest form.", "eV": {"r²SCAN+rVV10": 1.07, "HSE06-D3(BJ)": 1.04, "rev-vdW-DF2": 0.81, "RPBE": 1.12}, "agreement": "The slab's 3 methods with dispersion agree on the sign, and span 0.26 eV, or 24% of r²SCAN+rVV10's value. RPBE, without dispersion, has the same sign as r²SCAN+rVV10.", "zero_point_term_to_add_eV": {"r²SCAN+rVV10": -0.18}}], "notes": ["A separate search over sites and conformers found no product of this equation alone that lies more than 0.05 eV below this path's."], "states": {"about": "All of these are r²SCAN+rVV10's, unless a key names another method. An atom's number is its place in the cell, and a bonded neighbour is any atom within about 1.3 times the sum of the covalent radii, which at a saddle can be a mere contact. Energies count from the surface before the step, with any arriving gas far away. Stiff vibrations are the harmonic ones above 1300 cm⁻¹, of the atoms around the reacting bonds alone. Bader's charges are left out where their basins were doubtful, and on a slab with covalent bonds between like atoms, where their signs can mislead. Löwdin's are on another scale, and are too positive by the electrons that their orbitals miss, as their mean shows. Atoms' moments are Hirshfeld's. A slab's gap and edges are those of the whole thin slab at its k-points, surface states and underside included, so they aren't the material's own. Those points omit Γ, so they can overstate even the slab's gap, and serve only to compare states. Where a molecule has no bound empty level, its LUMO is a state of its box. The dipole is the whole cell's, and is positive where its positive end is on top.", "in_order": [{"state": "the surface before the step", "is": "a minimum", "stiff_vibrations_per_cm": [2162], "bonded_neighbours_Å": {"Si28": "Si59 2.32, Si4 2.34, Si60 2.35"}, "loewdin_charges_e": {"Si28": 0.01, "mean of all atoms": 0.04}, "moments_muB": {"cell": -2.0, "Si27": -0.59, "Si28": -0.59}, "gap_eV": {"r²SCAN+rVV10": 1.11, "HSE06-D3(BJ)": 1.45}, "band_edges_from_the_vacuum_eV": {"r²SCAN+rVV10": {"highest_filled": -5.06, "lowest_empty": -3.95}, "HSE06-D3(BJ)": {"highest_filled": -5.25, "lowest_empty": -3.8}}, "dipole_e_Å": 0.43}, {"state": "the arriving gas", "is": "a molecule of B₂H₆", "lengths_Å": {"B303–B304": 1.75, "B303–H305": 1.31, "B304–H306": 1.31, "B303–H307": 1.19}, "stiff_vibrations_per_cm": [1711, 1884, 2027, 2189, 2600, 2614, 2691, 2706], "bonded_neighbours_Å": {"B303": "H307 1.19, H308 1.19, H306 1.31, H305 1.31, B304 1.75", "B304": "H310 1.19, H309 1.19, H305 1.31, H306 1.31, B303 1.75", "H305": "B304 1.31, B303 1.31", "H306": "B303 1.31, B304 1.31"}, "loewdin_charges_e": {"B303": -0.15, "B304": -0.15, "H305": 0.21, "H306": 0.21, "mean of all atoms": 0.05}, "homo_lumo_gap_eV": {"r²SCAN+rVV10": 6.54, "HSE06-D3(BJ)": 7.48}}, {"state": "the adsorbed complex", "is": "a minimum off the path, the lowest that was found with the gas whole, which may lie at another site", "energy_eV": -0.22, "lengths_Å": {"B303–B304": 1.75, "B303–H305": 1.31, "B304–H306": 1.31, "B303–H307": 1.19, "B303–Si28": 3.41, "H305–Si28": 3.17}, "bonded_neighbours_Å": {"Si28": "Si59 2.32, Si4 2.34, Si60 2.35", "B303": "H307 1.19, H308 1.19, H305 1.31, H306 1.32, B304 1.75", "B304": "H310 1.19, H309 1.19, H306 1.31, H305 1.32, B303 1.75", "H305": "B303 1.31, B304 1.32", "H306": "B304 1.31, B303 1.32", "H307": "B303 1.19"}, "loewdin_charges_e": {"Si28": 0.01, "B303": -0.19, "B304": -0.16, "H305": 0.21, "H306": 0.22, "H307": 0.05, "mean of all atoms": 0.04}, "moments_muB": {"cell": -2.0, "Si27": -0.59, "Si28": -0.55}, "gap_eV": {"r²SCAN+rVV10": 1.09, "HSE06-D3(BJ)": 1.43}, "dipole_e_Å": 0.42}, {"state": "the path's start", "is": "a minimum", "energy_eV": -0.02, "lengths_Å": {"B303–Si28": 2.63, "B303–B304": 1.73, "B303–H305": 1.31, "B304–H306": 1.34, "B303–H307": 1.26}, "other_bonds_since_the_reactants": "Si28–H307 formed"}, {"state": "the path's end", "is": "no minimum, but the point to which the atoms were dragged", "energy_eV": 0.99, "lengths_Å": {"B303–Si28": 2.06, "B303–B304": 3.67, "B303–H305": 3.6, "B304–H306": 2.99, "B303–H307": 1.31}, "other_bonds_since_the_reactants": "Si4–B303 and Si28–H307 formed"}, {"state": "the surface after the step", "is": "a minimum", "lengths_Å": {"B303–Si28": 2.06, "B303–H307": 1.31}, "stiff_vibrations_per_cm": [1435, 1890, 2150, 2561, 2662], "bonded_neighbours_Å": {"Si28": "H307 1.67, B303 2.06, Si59 2.34, Si60 2.35, Si4 2.47", "B303": "H306 1.19, H308 1.19, H307 1.31, Si28 2.06, Si4 2.26", "H306": "B303 1.19"}, "loewdin_charges_e": {"Si28": 0.45, "B303": -0.44, "H306": 0.09, "mean of all atoms": 0.04}, "gap_eV": {"r²SCAN+rVV10": 0.96, "HSE06-D3(BJ)": 1.38}, "band_edges_from_the_vacuum_eV": {"r²SCAN+rVV10": {"highest_filled": -4.87, "lowest_empty": -3.91}, "HSE06-D3(BJ)": {"highest_filled": -5.07, "lowest_empty": -3.69}}, "dipole_e_Å": 0.39, "other_bonds_since_the_reactants": "Si4–B303 and Si28–H307 formed"}, {"state": "the leaving gas", "is": "a molecule of BH₃", "stiff_vibrations_per_cm": [2563, 2691, 2693], "bonded_neighbours_Å": {"B304": "H305 1.19, H310 1.19, H309 1.19", "H305": "B304 1.19"}, "loewdin_charges_e": {"B304": 0.02, "H305": 0.06, "mean of all atoms": 0.05}, "homo_lumo_gap_eV": {"r²SCAN+rVV10": 6.27, "HSE06-D3(BJ)": 7.17}}]}, "structures": {"about": "Positions in Å of the reacting groups and the atoms that hold them, with the vacuum along +z. The slab is periodic in its plane, so two bonded atoms may be printed a cell apart. The minima and saddles are r²SCAN+rVV10's.", "the path's start": "Si4 10.73 15.45 14.97; Si28 11.42 13.71 13.54; Si59 9.43 13.38 12.38; Si60 13.50 13.46 12.47; B303 11.30 12.34 15.79; B304 12.70 11.73 16.61; H305 11.60 11.13 16.17; H306 12.34 12.97 16.25; H307 11.36 12.23 14.54; H308 10.29 12.70 16.27; H309 13.62 11.38 15.95; H310 12.68 11.70 17.79", "the surface after the step": "Si4 10.64 15.38 15.08; Si28 11.45 13.64 13.53; Si59 9.42 13.44 12.39; Si60 13.53 13.50 12.45; B303 11.49 13.35 15.57; H306 12.61 13.40 15.98; H307 11.38 12.41 14.66; H308 10.56 13.11 16.28"}, "notes_on_the_results": {"doubts": ["The total spin changes between the reactants apart and the path's start. The crossing between the spin states wasn't calculated, and may lie higher or slow the step."]}, "run_times": ["relaxations with the learned potential PET-MAD and D3(BJ) (302 atoms): 51 s on 8 vCPUs (AMD EPYC).", "r²SCAN+rVV10 relaxation in our DFT code, with the learned potential PET-MAD choosing the steps, 3 runs (302 to 306 atoms): 278 to 679 s each on 16 vCPUs (AMD EPYC).", "a run of our DFT code that needed more memory, 2 runs (302 to 306 atoms): 257 to 273 s each on 16 vCPUs (AMD EPYC).", "r²SCAN+rVV10 single point in our DFT code, with a search for lower electronic states, 12 runs (302 to 310 atoms): 233 to 916 s each on 32 vCPUs (AMD EPYC, Intel Xeon).", "r²SCAN+rVV10 single point in our DFT code, with a search for lower electronic states (302 atoms): 1,069 s on 16 vCPUs (AMD EPYC).", "search for the step's paths with the learned potential PET-MAD and D3(BJ) (310 atoms): 8,410 s on 16 vCPUs (AMD EPYC).", "r²SCAN+rVV10 relaxation in our DFT code, with the learned potential PET-MAD choosing the steps, 8 runs (302 to 310 atoms): 602 to 1,679 s each on 32 vCPUs (AMD EPYC, Intel Xeon).", "r²SCAN+rVV10 relaxation of a molecule in our DFT code, with the learned potential PET-MAD choosing the steps, 2 runs (4 to 8 atoms): 18 to 21 s each on 8 vCPUs (AMD EPYC, Intel Xeon).", "r²SCAN+rVV10 single point of a molecule in our DFT code, with a search for lower electronic states, 2 runs (4 to 8 atoms): 19 to 32 s each on 8 vCPUs (AMD EPYC, Intel Xeon).", "a run of our DFT code that needed more memory (310 atoms): 8,026 s on 32 vCPUs (AMD EPYC).", "r²SCAN+rVV10 search for saddles and their ends in our DFT code, with the learned potential PET-MAD choosing the steps (310 atoms): 9,675 s on 60 vCPUs (Intel Xeon).", "search for the lowest product with the learned potential PET-MAD and D3(BJ) (310 atoms): 659 s on 16 vCPUs (Intel Xeon).", "rev-vdW-DF2 single point of a molecule in our DFT code, with a search for lower electronic states, 2 runs (4 to 8 atoms): 9 to 18 s each on 8 vCPUs (AMD EPYC, Intel Xeon).", "RPBE single point of a molecule in our DFT code, with a search for lower electronic states, 2 runs (4 to 8 atoms): 6 to 17 s each on 8 vCPUs (AMD EPYC, Intel Xeon).", "HSE06-D3(BJ) single point of a molecule in our DFT code, with a search for lower electronic states, 2 runs (4 to 8 atoms): 13 to 36 s each on 8 vCPUs (AMD EPYC, Intel Xeon).", "rev-vdW-DF2 single point in our DFT code, with a search for lower electronic states (302 atoms): 526 s on 32 vCPUs (AMD EPYC).", "RPBE single point in our DFT code, with a search for lower electronic states (302 atoms): 393 s on 32 vCPUs (Intel Xeon).", "HSE06-D3(BJ) single point in our DFT code, with a search for lower electronic states (302 atoms): 43 s on one H200.", "rev-vdW-DF2 single points on 2 structures in our DFT code, with a search for lower electronic states (310 atoms): 873 s on 32 vCPUs (Intel Xeon).", "RPBE single points on 2 structures in our DFT code, with a search for lower electronic states (310 atoms): 612 s on 32 vCPUs (Intel Xeon).", "HSE06-D3(BJ) single points on 2 structures in our DFT code, with a search for lower electronic states (310 atoms): 102 s on one H200.", "r²SCAN+rVV10 force constants by finite differences in our DFT code (306 atoms): 3,707 s on 16 vCPUs (Intel Xeon).", "r²SCAN+rVV10 force constants by finite differences in our DFT code, 2 runs (302 to 310 atoms): 2,091 to 5,136 s each on 32 vCPUs (AMD EPYC, Intel Xeon).", "r²SCAN+rVV10 force constants by finite differences in our DFT code, 2 runs (4 to 8 atoms): 83 to 125 s each on 8 vCPUs (AMD EPYC, Intel Xeon)."]}